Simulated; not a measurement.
{"formula": "ScPt5Si", "space_group": "P4/mmm", "property": "relaxed structure and formation energy", "method": {"name": "r²SCAN", "program": "our DFT code", "known_error": "On alloys and other crystals with few anions or none in our tests, it missed measured formation enthalpies by 0.05 eV per atom and volumes by 1.5% on average. Its competing phases and elements may have used any of our builds. Put on one zero, their energies agreed within 0.13 meV per atom in nine of ten, but about one magnetic run in fifty ended in another state."}, "notes": ["A learned potential took the relaxation's first steps, and DFT finished it. No distortion of lower symmetry was looked for, except any that an order of spins or orbitals brings, so the crystal may be unstable against one.", "The values with spin–orbit coupling rest on a further run, with no atom moved. All the others leave it out. In our tests on six compounds, our DFT code and VASP differed by 0.01 eV per atom on average in the coupling's effect on the formation energy.", "The hull is built from a list of measured and predicted phases of these elements, in the same method. Most of those were relaxed by a learned potential and then loosely by DFT, which in a few left the potential's cell as it was.", "In our tests the cohesive energies of 22 transition metals missed by 0.4 eV per atom on average, and a compound carries its elements' errors in proportion.", "The states at the Fermi level are averaged over about 0.1 eV.", "A label such as Pt1 counts that element's sites, in the structure's order.", "The formation energy is relative to hcp Sc (ferromagnetic in r²SCAN, unlike the real metal; the moments lower that metal by about 40 meV per Sc atom), fcc Pt and diamond Si.", "Our list of phases has no other structure of this formula, so none was compared."], "structure": {"cell": {"a": 3.948, "c": 7.026}, "sites": [["Sc", "1a", 0, 0, 0], ["Pt", "1c", 0.5, 0.5, 0], ["Pt", "4i", 0, 0.5, 0.2919], ["Si", "1d", 0.5, 0.5, 0.5]], "relaxed_in": "r²SCAN", "before_relaxation": {"source": "a calculated one from the Alexandria database", "space_group": "P4/mmm", "cell": {"a": 3.984, "c": 7.041}, "sites": [["Sc", "1a", 0, 0, 0], ["Pt", "1c", 0.5, 0.5, 0], ["Pt", "4i", 0, 0.5, 0.291], ["Si", "1d", 0.5, 0.5, 0.5]]}}, "values": {"formation_energy_eV_per_atom": -1.018, "energy_above_hull_meV_per_atom": 0, "cohesive_energy_eV_per_atom": 6.32, "band_gap_eV": 0.0, "states_at_fermi_level_per_eV_per_atom": 0.31, "unenhanced_sommerfeld_coefficient_mJ_per_K2_per_mol_of_atoms": 0.73, "density_g_per_cm3": 15.89, "volume_Å3_per_atom": 15.65, "magnetic_order": "none", "formation_energy_with_spin_orbit_eV_per_atom": -0.976, "band_gap_with_spin_orbit_eV": 0.0, "states_at_fermi_level_with_spin_orbit_per_eV_per_atom": 0.34, "dimensions_of_bonding": 3, "is_polar": false, "nearest_neighbours_Å": {"Pt–Si": 2.46, "Sc–Pt": 2.79}, "neighbours": {"Sc": "12 Pt (4 at 2.79 and 8 at 2.85 Å) [cuboctahedron]", "Pt1": "4 Sc at 2.79 Å and 8 Pt at 2.85 Å [cuboctahedron]", "Pt2": "2 Si at 2.46 Å (107° apart), 7 Pt (4 at 2.79, 2 at 2.85 and 1 at 2.92 Å) and 2 Sc at 2.85 Å", "Si": "8 Pt at 2.46 Å [cube]"}, "shortest_distances_of_other_pairs_Å": {"Sc–Sc": 3.95, "Si–Si": 3.95}, "lowest_mixture_of_other_formulas": [{"formula": "ScPt7Si2", "space_group": "I4/mmm", "share_of_atoms": 0.714, "formation_energy_eV_per_atom": -0.941, "structure_is_from": "Alexandria"}, {"formula": "ScPt3", "space_group": "Pm-3m", "share_of_atoms": 0.286, "formation_energy_eV_per_atom": -1.119, "structure_is_from": "the Materials Project"}], "energy_above_that_mixture_meV_per_atom": -26}, "notes_on_the_results": {"notes": ["The relaxed crystal is itself among the listed phases, one from Alexandria.", "No lower state came from starting with parallel spins."]}, "run_times": {"relaxation_and_ground_state": ["The learned potential PET-MAD, first guess at the structure, which DFT may not use (7 atoms): 15 s on 4 vCPUs (AMD EPYC).", "Our DFT code, r²SCAN single point, 5 runs (7 atoms): from 4 s (294 k-points, light settings) to 10 s (810 k-points) on 4 vCPUs, summing to 33 s.", "Our DFT code, r²SCAN relaxation (7 atoms, 384 k-points, 5 steps): 10 s on 4 vCPUs (Intel Xeon 6975P-C).", "Our DFT code, r²SCAN single point with band energies (7 atoms, 392 k-points, bands at 205 k-points): 15 s on 4 vCPUs (Intel Xeon 6975P-C).", "Our DFT code, r²SCAN single point with density of states (7 atoms, 216 k-points, 1,728-point k-mesh for the density of states): 8 s on 4 vCPUs (Intel Xeon 6975P-C).", "Our DFT code, r²SCAN+SOC single point with density of states (7 atoms, 216 k-points, 1,728-point k-mesh for the density of states): 3 s on one H100 GPU.", "Together these used 5.4 vCPU-minutes and 3 s of an H100."]}}